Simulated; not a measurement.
{"formula": "Ba4CaMo3O12", "space_group": "Immm", "property": "orbital make-up of the electronic states", "method": {"name": "r²SCAN+U (U = 2.7 eV on Mo), with Löwdin's projections of the states", "program": "our DFT code", "known_error": "In our tests on eleven compounds of Cr to Ni, VASP's U, which acts on other orbitals than our DFT code's, gave the d states 1 to 9 points more of the valence edge, in one made the lowest empty state another band's, and moved the d states' centre up by up to 0.4 eV and the anion's p down by up to 0.6 in the five where those were compared, while another choice of orbitals often changes a share by 10 to 60% of itself."}, "notes": ["Our DFT code projects the states on free atoms' orbitals, made orthogonal by Löwdin's method, and our own script averages over energy, so counts and shares are approximate.", "A shell's centre is the mean energy of the middle 80% of its filled states, over all its element's atoms, and its marks are the means around their 10% and 90% points. Its count includes its share of the bonds, so a formally empty shell has one too.", "What a shell has below the lowest energy that is counted, as in the 2s bands of N, O and F, is left out, so its count can be short.", "Energies are from the valence-band top, and states are counted down to −12 eV, or −17 for Ba 5p. A shell may have gaps between its marks, so its centre is a mean and needn't be a level. Weight in a distant band can pull a mark far out, and the centre too.", "The U lowers the filled states of the shell that it acts on and raises the empty ones, so these figures depend on its size.", "The shares of the highest filled and the lowest empty state are means over any states that are degenerate with them. Those within 0.3 eV can differ, since a flatter band nearby can outweigh that state.", "The rest of the states lies in shells that aren't named, such as most elements' outer s, or in no orbital, as between the atoms. Most metals' empty p shells aren't projected on, so their neighbours' counts and shares take in part of that weight.", "The empty d shells of Ba and Ca are projected on for the shares, and not for the counts.", "The d shells of Ba and Ca are wide enough to take in part of the neighbours' states, so their weight in the filled states can be too high.", "These states are calculated without spin–orbit coupling, which would split Ba 5p.", "The remaining notes are on the crystal's structure and ground state.", "The gap in r²SCAN+U may be too narrow, but a U on Mo or W can also open a gap in a crystal that is really a metal.", "r²SCAN+U can choose the wrong magnetic order, or give one to a crystal that really has none.", "With a U, an order of the d orbitals can distort a crystal far more than it really does."], "caution": "The crystal's structure or ground state is in some doubt; see the notes after the results.", "values": {"filled_shells": {"Ba 5p": {"electrons_per_atom": 5.9, "centre_eV": -12.49, "lower_mark_eV": -12.8, "upper_mark_eV": -11.5}, "Mo 4d": {"electrons_per_atom": 3.6, "centre_eV": -4.86, "lower_mark_eV": -6.5, "upper_mark_eV": -0.7}, "O 2p": {"electrons_per_atom": 5.0, "centre_eV": -3.85, "lower_mark_eV": -6.0, "upper_mark_eV": -2.3}}, "shares_within_0.3_eV_of_the_valence_band_top_percent": {"Mo 4d": 50, "O 2p": 40, "Ba 5d": 5, "Ca 3d": 2, "the rest": 3}, "shares_within_0.3_eV_of_the_conduction_band_bottom_percent": {"Mo 4d": 64, "O 2p": 23, "Ba 5d": 7, "Ca 3d": 3, "the rest": 3}, "shares_of_the_highest_filled_state_percent": {"Mo 4d": 48, "O 2p": 43, "Ba 5d": 5, "the rest": 4}, "shares_of_the_lowest_empty_state_percent": {"Mo 4d": 69, "O 2p": 13, "Ba 5d": 9, "Ca 3d": 6, "the rest": 2}}, "structure": {"cell": {"a": 8.214, "b": 8.302, "c": 8.314}, "sites": [["Ba", "8k", 0.25, 0.25, 0.25], ["Ca", "2a", 0, 0, 0], ["Mo", "2b", 0, 0.5, 0.5], ["Mo", "2c", 0.5, 0.5, 0], ["Mo", "2d", 0.5, 0, 0.5], ["O", "4e", 0.2728, 0, 0], ["O", "4f", 0.2485, 0.5, 0], ["O", "4g", 0, 0.2742, 0], ["O", "4h", 0, 0.2563, 0.5], ["O", "4i", 0, 0, 0.2649], ["O", "4j", 0.5, 0, 0.2513]], "relaxed_in": "r²SCAN+U (U = 2.7 eV on Mo)", "starting_structure": "a calculated one from the Alexandria database"}, "ground_state": {"method": "r²SCAN+U", "program": "our DFT code", "energy_above_hull_meV_per_atom": 18, "magnetic_order": "antiferromagnetic"}, "notes_on_the_results": {"notes": ["The highest energy at which Ba 5p holds most of the states is −12.20 eV, and the next band begins 5.10 eV above that.", "The remaining notes are on the crystal's structure and ground state.", "The crystal's structure is within 0.1 Å of space group I4/mmm.", "The crystal's relaxation began in space group Im-3m with 20 atoms in the primitive cell, and didn't keep that symmetry.", "The electrons with a U may settle in several states, and this is the lowest that a search found in this cell."]}, "run_times": {"this_property": ["Our DFT code, r²SCAN+U single point with density of states, 2 runs (40 atoms, 4×4×4 k-mesh, 7×7×7 k-mesh for the density of states, spin-polarised): 2.1 to 2.2 min each on 16 vCPUs (AMD EPYC).", "Of these, the runs added for the analysis of the shells (methods run: r²SCAN+U) used 36 vCPU-minutes.", "Of these, the runs added for the analysis of the band edges (methods run: r²SCAN+U) used 34 vCPU-minutes.", "A calculation may also rest on runs that weren't added for it."]}}